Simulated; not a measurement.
{"step": "Ta(CH3)3Cl2* → Ta(CH2)(CH3)2Cl2* + H*", "covered_by": "Cl*, 12 in the cell, or 7.9 a nm²", "face": "TaSi₂(10-12)", "about": "Part of a network of reactions for the thermal atomic layer deposition of TaSi2 on itself. The slab was cut from the crystal at rev-vdW-DF2's lattice (a = 4.800, c = 6.586 Å), and is 7.6 Å thick, with its lowest 52% of atoms held and Si outermost. In rev-vdW-DF2 it had the lowest surface energy of 24 endings of 6 low-index faces that aren't polar, each in its smallest cell, at chemical potentials midway between those of the film's equilibria with its two neighbouring solids. In rev-vdW-DF2's tests of this slab with Cl, CO and an adatom, a finer k-mesh than the energies' moved an energy of adsorption by up to 0.009 eV (0.6%), a wider cell (where the site was the same) by 0.01 eV (0.7%), and more held layers by 0.06 eV (3.8%), where the percentages are of those energies' mean size.", "method": "Plane-wave PAW DFT in our DFT code. rev-vdW-DF2 made the structures and vibrations, from starts that learned potentials proposed, and r²SCAN+rVV10, optB88-vdW and RPBE are single points on those structures. optB88-vdW is close kin to rev-vdW-DF2, so their agreement shows little. RPBE has no dispersion, so it binds large fragments too weakly, to the slab and to each other. A star marks what is adsorbed. Energies are electronic, with no zero-point energy unless they say so. PET-MAD ran with D3 dispersion. The slab is Ta27Si60, with its lowest 45 atoms held, in a cell of 1.53 nm² by 27.5 Å, with a dipole correction. Its k-mesh is 2×2 shifted for structures and 3×3 shifted for energies, which are extrapolated from a Gaussian smearing of 0.2 eV. Each energy had a search for lower electronic states. rev-vdW-DF2's also tested for a magnet, and the other methods have spin only where it found one. In a bond or a structure the slab's atoms are marked (s) and the layer's (l), and z is from the slab's highest atom under the layer alone. Atoms count as bonded within 1.22 times the sum of their covalent radii plus 0.1 Å, and hollows of different stacking aren't told apart. Wavenumbers are with the slab held still, so by the reduced mass the stretch of a bond to one of its atoms is too low, by up to about half where that atom is much the lighter. The layer is held still too, so the stretch of a heavy atom's bond to one of its light atoms can be several times too low. The layer's copies are spectators, and whatever the equation names is added to them. Every structure has that same count, which stay whole on the slab but are arranged anew, and its energy is taken against the layer alone, as its own search arranged it, which needn't be the lowest way. What is added can squeeze the spectators into the rest of a small cell, which can cost more than on a wide face at this coverage. Only a metal atom that is added, bare or in a complex, may bond to spectators, and not if one of its ligands is their like. Any other bond to one counts as another species, and so as another step. Whether such a layer would form, or last at a process's temperature, isn't tested here. Each reactant and product is at its lowest found, in a cell of its own with the whole layer. But Ta(CH3)3Cl2* was sought by landing the free molecule, so a lower form may lie behind a barrier. A path may pass through such a form, and the values still count from the given one.", "the_layer_alone_in_rev-vdW-DF2": {"copies_by_their_bonds": {"Cl to 1 Si and 1 Ta": 6, "Cl to 1 Si": 5, "Cl to 2 Ta": 1}, "it_rebuilds_the_face": "It moves atoms of the slab by up to about 1.3 Å."}, "search": "The learned potential PET-MAD began 18 scans and 40 guesses with the bonds half made, tried tops in 64 further arrangements of the spectators, and refined the lowest. DFT tried 3 of its lowest paths, and a lower one may exist. Moves between sites, of the spectators too, are taken to be faster than the step.", "known_errors": ["Against 15 barriers of small molecules on Ru, Rh, Ir and NiAl, derived from measurements (three are those of functionals that match molecular beams, one of them RPBE), the mean absolute error was 0.41 eV (46% of the mean size) in rev-vdW-DF2, 0.50 (55%) in r²SCAN+rVV10, 0.35 (39%) in optB88-vdW and 0.16 (18%) in RPBE. On average rev-vdW-DF2 put the 7 from the gas 0.56 eV (77%) too low, the 5 splittings on the surface 0.29 eV (31%) too low and the 3 recombinations 0.28 eV (22%) too high. In rev-vdW-DF2, 29 differences between them of over 0.2 eV (0.87 on average) were 58% off, and 86% had the right sign. So rev-vdW-DF2 missed our pass mark (0.2 eV and 25%, with differences under 50% off and 85% right in sign). RPBE met it. Trends between faces are barely tested. No measured case had a halogen, a precursor or a large ligand, or was on Mo or a silicide.", "In all 26 whole reactions that were checked against tabulated enthalpies (of metal halides, carbonyls and RuO₄), all four methods put the way from the gaseous precursor to the film too far uphill, by a mean 1.6 to 1.9 eV a molecule (47% to 57% of the mean size). Their spread doesn't show this error, and how it's shared among the steps is unknown.", "That check is of clean faces. Among spectators only two values were checked, water's binding among O on Ru and CO's barrier to burning among O on Rh (with 0.44 of a layer, against the measured 0.5), and the mean absolute error was 0.18 eV (20% of the mean size) in rev-vdW-DF2, 0.33 (37%) in r²SCAN+rVV10, 0.18 (21%) in optB88-vdW and 0.27 (30%) in RPBE. These are too few for a pass.", "A lower arrangement may exist. A fragment that is no step's reactant has seldom had such a start.", "Of 161 random states and tops on covered faces, a search twice as long from another seed found one lower by over 0.1 eV for 29 (18%), by 1.12 eV at most, and only a higher one for 25. It found one for 1 of the 2 that had none.", "In 14 random cases with no spin in the narrower cells, VASP's r²SCAN+rVV10 gave the saddles' heights over their two ends within 0.008 eV of this program's on average (1.0% of their mean size), and 0.04 eV at worst."], "outcome": "The top is a saddle that was converged on DFT's forces, with a negative curvature along its mode. DFT relaxations from its two sides gave the structures before and after it. Those could stop at 0.05 eV/Å, so either may be a shelf and no true minimum.", "top_above_the_reactants_eV": {"covered": {"r²SCAN+rVV10": 2.44, "optB88-vdW": 2.36, "RPBE": 3.18}, "clean": {"rev-vdW-DF2": 0.52, "r²SCAN+rVV10": 0.57, "optB88-vdW": 0.53, "RPBE": 0.55}}, "top_above_the_free_molecule_eV": {"covered": {"r²SCAN+rVV10": 1.99, "optB88-vdW": 1.78, "RPBE": 3.45, "signs": "agree"}, "clean": {"rev-vdW-DF2": -0.72, "r²SCAN+rVV10": -0.69, "optB88-vdW": -0.55, "RPBE": 1.43}}, "rise_of_the_top_from_the_clean_face_eV": {"r²SCAN+rVV10": 2.67, "optB88-vdW": 2.33, "RPBE": 2.02, "signs": "agree"}, "rates": {"about": "By transition-state theory, at kT/h over the highest in free energy of the top and the two sides, with no tunnelling, diffusion or count of equivalent paths. Where two fragments meet, a constant is per site, and is to be multiplied by both coverages. The adsorbate's atoms vibrate harmonically on a rigid slab, with imaginary modes and those under 50 cm⁻¹ raised to that, which understates the entropy of what is loosely bound. They leave out the layer's own vibrations and the entropy of its arrangements. The products apart have no energy here, so no rise to them is counted.", "°C": [200, 300, 400], "forward": {"rev-vdW-DF2_zero_point_change_to_the_top_eV": -0.17, "rev-vdW-DF2_prefactor_over_the_top_at_300_°C_per_s": "2.4e+11", "log10_rate_constant_per_s": {"rev-vdW-DF2": [-11.4, -7.4, -4.6], "r²SCAN+rVV10": [-12.8, -8.6, -5.6], "optB88-vdW": [-12.0, -7.9, -5.0], "RPBE": [-20.7, -15.1, -11.1], "range": [9.3, 7.7, 6.5], "range_without_RPBE": [1.4, 1.2, 1.0]}}, "from_the_gas": {"about": "Of an ideal gas that is trapped at every collision, and then either leaves or takes this step, on 15 sites a nm². It assumes a free way to where the path begins, which may be a ready hole in the layer, so the real chance may be orders of magnitude lower.", "collisions_per_site_and_s_at_10_Pa": [4700.0, 4300.0, 3900.0], "log10_chance_per_collision_if_the_way_in_is_free": {"rev-vdW-DF2": [-24.9, -21.5, -19.0], "r²SCAN+rVV10": [-25.9, -22.3, -19.7], "optB88-vdW": [-23.7, -20.5, -18.2], "RPBE": [-41.5, -35.2, -30.7], "range": [17.8, 14.7, 12.5], "range_without_RPBE": [2.2, 1.8, 1.5]}}}, "in_rev-vdW-DF2": {"apart": {"Ta(CH3)3Cl2*": "it lies clear of the slab"}, "along_the_path": {"before": {"eV_against_the_top_on_the_structures_mesh": -1.61, "parting_C2–H5_Å": 1.1, "bonded": "C to 1 Si"}, "top": {"eV_against_the_top_on_the_structures_mesh": 0.0, "parting_C2–H5_Å": 1.57, "bonded": "C to 1 Si; H to 1 Si"}, "after": {"eV_against_the_top_on_the_structures_mesh": -0.77, "parting_C2–H5_Å": 2.41, "bonded": "C to 1 Si; H to 1 Si and 1 Ta"}}, "at_the_top": {"bonds_to_the_slab_Å": {"C2–Si(s)": [1.99], "H5–Si(s)": [1.71]}, "own_bonds_Å": {"Ta1–C2": 2.22, "Ta1–C6": 2.15, "Ta1–C10": 2.13, "Ta1–Cl14": 2.29, "Ta1–Cl15": 2.33}, "bader_charge_e": -0.56, "bader_charges_e": {"Ta1": 2.27, "C2": -1.01, "C6": -0.44, "C10": -0.47, "Cl14": -0.51, "Cl15": -0.53}, "work_function_eV": {"the_layer_alone": 5.36, "with_it": 5.43}, "wavenumbers_cm-1": "1363i 29 35 58 64 71 83 103 118 141 156 192 218 250 284 314 338 374 396 476 506 551 572 622 631 645 693 769 862 1165 1174 1214 1351 1362 1372 1376 1388 2781 2895 2906 2930 2988 3001 3025 3056", "to_the_nearest_spectators_Å": ["H9–Cl(l) 2.55", "H3–Cl(l) 2.61", "C2–Cl(l) 3.25"], "structure_Å": "Ta1 0.00 0.00 3.63; C2 0.33 0.34 1.46; H3 0.03 1.39 1.69; H4 1.41 0.18 1.66; H5 -0.13 -0.80 0.49; C6 -2.00 0.77 3.42; H7 -2.23 1.41 4.28; H8 -2.71 -0.07 3.43; H9 -2.16 1.36 2.51; C10 1.47 1.47 4.13; H11 0.92 2.43 4.18; H12 2.28 1.58 3.40; H13 1.90 1.27 5.12; Cl14 0.66 -2.19 3.51; Cl15 -0.59 -0.26 5.87; Si(s) 0.44 0.46 -0.52; Cl(l) -2.86 0.27 0.31; Cl(l) -0.87 3.82 1.98; Cl(l) 2.45 2.72 0.83"}}, "notes": ["Ta(CH3)3Cl2* is bound differently on the clean face (Ta to 3 Si and 3 Ta; C to 1 Si; C to 1 Ta; H to 1 Ta; Cl to 1 Ta (×2)), so the two faces' values are of unlike states.", "The two faces' tops are bound in unlike ways, so their difference includes a change of path.", "In RPBE the reactant lies above the free molecule at this structure, so barriers and rates from that state mean little there."], "notes_on_the_results": {"doubts": ["Ta(CH3)3Cl2*, with the layer, moves an atom of the slab by about 1.29 Å, so it doesn't simply lie on the face as that was cut.", "The top, with the layer, moves an atom of the slab by about 1.2 Å, so it doesn't simply lie on the face as that was cut."]}, "run_times": ["a search for a fragment's layers with the learned potential PET-MAD (108 atoms): 3,490 s on 16 vCPUs (AMD EPYC).", "anneals by molecular dynamics, and relaxations with a learned potential, and not DFT (99 atoms): 97 s on one shared H100.", "relaxations with a learned potential, and not DFT (99 atoms): 2 s on one shared H100.", "rev-vdW-DF2 relaxation of a slab in our DFT code, 5 runs (99 atoms): 101 to 221 s each on 16 vCPUs (AMD EPYC).", "rev-vdW-DF2 single point on a slab in our DFT code, with a search for lower electronic states, 4 runs (99 to 114 atoms): 120 to 1,423 s each on 16 vCPUs (AMD EPYC, Intel Xeon).", "a search for a fragment's poses with the learned potential PET-MAD (102 atoms): 1,146 s on 16 vCPUs (AMD EPYC).", "a search for a step's saddles with the learned potential PET-MAD, 2 runs (102 to 114 atoms): 1,186 to 1,811 s each on 16 vCPUs (AMD EPYC, Intel Xeon).", "a search for a fragment's poses among spectators with the learned potential PET-MAD (114 atoms): 847 s on 16 vCPUs (AMD EPYC).", "rev-vdW-DF2 search for a saddle and its ends in our DFT code, with the learned potential PET-MAD choosing the steps (114 atoms): 1,307 s on 16 vCPUs (AMD EPYC).", "r²SCAN+rVV10 single point on a slab in our DFT code, with a search for lower electronic states, 2 runs (99 to 114 atoms): 391 to 545 s each on 16 vCPUs (Intel Xeon).", "optB88-vdW single point on a slab in our DFT code, with a search for lower electronic states, 2 runs (99 to 114 atoms): 103 to 154 s each on 16 vCPUs (Intel Xeon).", "RPBE single point on a slab in our DFT code, with a search for lower electronic states, 2 runs (99 to 114 atoms): 88 to 333 s each on 16 vCPUs (Intel Xeon).", "rev-vdW-DF2 force constants of an adsorbate by finite differences in our DFT code, 3 runs (114 atoms): 1,003 to 1,402 s each on 16 vCPUs (Intel Xeon)."]}